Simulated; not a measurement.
{"formula": "Cs2TcCl2F4", "space_group": "C2/m", "property": "relaxed structure and formation energy", "method": {"name": "r²SCAN+rVV10", "program": "dft"}, "notes": ["A learned potential took the relaxation's first steps, and DFT finished it. No distortion of lower symmetry was looked for, except any that an order of spins or orbitals brings, so the crystal may be unstable against one.", "The hull is built from a list of measured and predicted phases of these elements, in the same method. Most of those were relaxed by a learned potential and then loosely by DFT, which in a few left the potential's cell as it was.", "In our tests the cohesive energies of 22 transition metals missed by 0.4 eV per atom on average, and a compound carries its elements' errors in proportion.", "The density takes Tc's mass number as 98.", "The formation energy is relative to bcc Cs, hcp Tc, Cl₂ molecules and F₂ molecules.", "Our list of phases has no other structure of this formula, so none was compared.", "Technetium has no stable isotope, so this crystal is radioactive.", "Its gap is called direct or indirect in the zone of the magnetic cell, which is twice as large as the crystal's primitive cell and folds its bands.", "Without a U, the gap in r²SCAN+rVV10 of a compound with moments on an open d shell can be several times too narrow.", "r²SCAN+rVV10 can choose the wrong magnetic order, or give one to a crystal that really has none."], "structure": {"cell": {"a": 10.822, "b": 6.778, "c": 5.522, "beta": 86.47}, "sites": [["Cs", "4i", 0.3517, 0, 0.7518], ["Tc", "2a", 0, 0, 0], ["Cl", "4i", 0.1532, 0, 0.2846], ["F", "8j", 0.0894, 0.2099, 0.8235]], "relaxed_in": "r²SCAN+rVV10", "before_relaxation": {"source": "a calculated one from the Alexandria database", "space_group": "C2/m", "cell": {"a": 11.246, "b": 6.988, "c": 6.081, "beta": 91.87}, "sites": [["Cs", "4i", 0.3344, 0, 0.7812], ["Tc", "2a", 0, 0, 0], ["Cl", "4i", 0.1499, 0, 0.2847], ["F", "8j", 0.0874, 0.2045, 0.8502]]}}, "values": {"formation_energy_eV_per_atom": -2.494, "energy_above_hull_meV_per_atom": 53, "cohesive_energy_eV_per_atom": 4.09, "band_gap_eV": 2.41, "gap_is_direct": true, "least_direct_gap_eV": 2.41, "density_g_per_cm3": 4.2, "volume_Å3_per_atom": 22.46, "magnetic_order": "antiferromagnetic", "kind_of_order_is_decided_in_this_method": true, "net_moment_μB_per_formula_unit": 0.0, "dimensions_of_bonding": 3, "is_polar": false, "nearest_neighbours_Å": {"Tc–F": 1.95, "Tc–Cl": 2.35, "Cs–F": 3.16}, "neighbours": {"Cs": "8 F (6 at 3.16 to 3.28 and 2 at 3.76 Å) and 4 Cl (2 at 3.40, 1 at 3.46 and 1 at 3.53 Å) [distorted CsF₈Cl₄ anticuboctahedron]", "Tc": "4 F at 1.95 Å and 2 Cl at 2.35 Å [TcF₄Cl₂ octahedron, angles 86 to 94°]", "Cl": "1 Tc at 2.35 Å and 4 Cs (2 at 3.40, 1 at 3.46 and 1 at 3.53 Å)", "F": "1 Tc at 1.95 Å and 4 Cs (3 at 3.16 to 3.28 and 1 at 3.76 Å)"}, "shortest_distances_of_other_pairs_Å": {"Cs–Tc": 3.96}, "lowest_mixture_of_other_formulas": [{"formula": "Cs2TcF6", "space_group": "P-3m1", "share_of_atoms": 0.667, "formation_energy_eV_per_atom": -2.925, "structure_is_from": "the Materials Project"}, {"formula": "Cs2TcCl6", "space_group": "Fm-3m", "share_of_atoms": 0.333, "formation_energy_eV_per_atom": -1.794, "structure_is_from": "the Materials Project"}], "energy_above_that_mixture_meV_per_atom": 53}, "notes_on_the_results": {"notes": ["The lowest orders that were compared lie within 1 meV per magnetic atom of each other, so in this method the crystal would order only below about 10 K, if at all, unless other pairs of spins couple more strongly."], "on_the_method": {"known_error": "On compounds with a large volume per atom in our tests, it missed measured formation enthalpies by 0.06 eV per atom and volumes by 1.7% on average. Its competing phases and elements may have used any of our builds. Put on one zero, their energies agreed within 0.13 meV per atom in nine of ten, but about one magnetic run in fifty ended in another state."}}, "run_times": {"relaxation_and_ground_state": ["The learned potential PET-MAD, first guess at the structure, which DFT may not use (9 atoms): 16 s on 4 vCPUs (AMD EPYC).", "r²SCAN+rVV10 single point, 6 runs (9 atoms): from 6 s (50 k-points, light settings) to 30 s (48 k-points, spin-polarised, light settings) on 4 vCPUs, summing to 68 s.", "r²SCAN+rVV10 single point, 14 runs (spin-polarised): from 5 s (9 atoms, 120 k-points, light settings) to 20 s (18 atoms, 72 k-points, light settings) on 16 vCPUs, summing to 2.3 min.", "r²SCAN+rVV10 relaxation, 4 runs (spin-polarised): from 5 s (9 atoms, 50 k-points, 2 steps) to 18 s (18 atoms, 24 k-points, 8 steps) on 16 vCPUs, summing to 46 s.", "r²SCAN+rVV10 single point with band energies, 2 runs (18 atoms, 96 k-points, spin-polarised): 25 s (bands at 73 k-points) and 27 s (bands at 63 k-points) on 16 vCPUs.", "Together these used 68 vCPU-minutes."]}}